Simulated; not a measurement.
{"formula": "YAu3", "space_group": "Pmmn", "property": "relaxed structure and ground state", "method": {"name": "vdW-DF-cx", "program": "VASP 6.6.1", "in_general": "The crystal is relaxed with density functional theory in VASP, a plane-wave PAW code, using vdW-DF-cx, a nonlocal van der Waals functional, with spin. DFT starts from a learned potential's guess (PET-MAD or PET-OMat) where that lies near the starting structure, and from the starting structure too where the guess goes far. A few collinear magnetic orders are tried wherever a moment survives, and the relaxation keeps the starting symmetry unless such an order lowers it. All this is at 0 K, for perfectly ordered crystals, without zero-point energy, spin–orbit coupling or a Hubbard U. VASP gives the energies, forces and stresses, and our own optimiser moves the atoms and the cell, with the stress corrected for the finite cutoff."}, "values": {"volume_Å3_per_atom": 19.28, "density_g_per_cm3": 14.64, "formation_energy_eV_per_atom": -0.751, "band_gap_eV": 0.0, "magnetic_order": "none"}, "structure": {"origin_choice": 2, "cell": {"a": 4.974, "b": 6.089, "c": 5.092}, "sites": [["Y", "2a", 0.25, 0.25, 0.1575], ["Au", "2b", 0.25, 0.75, 0.1694], ["Au", "4e", 0.25, 0.5063, 0.6623]], "relaxed_in": "vdW-DF-cx", "starting_structure": "a calculated one from the Materials Project", "before_relaxation": {"space_group": "Pmmn", "origin_choice": 2, "cell": {"a": 5, "b": 6.228, "c": 5.103}, "sites": [["Y", "2a", 0.25, 0.25, 0.1555], ["Au", "2b", 0.25, 0.75, 0.1691], ["Au", "4e", 0.25, 0.5077, 0.6614]]}}, "notes_on_the_results": {"notes": ["Relaxed YAu₃: space group Pmmn, 8 atoms in the primitive cell, 19.28 Å³ per atom, 14.64 g/cm³", "Neighbours: Y has 12 Au at 2.97 to 3.05 Å [anticuboctahedron]. Au1 has 8 Au (2 at 2.92, 2 at 2.98 and 4 at 3.06 Å) and 4 Y (2 at 2.99 and 2 at 3.05 Å) [anticuboctahedron]. Au2 has 8 Au at 2.92 to 3.12 Å and 4 Y (1 at 2.97, 1 at 3.01 and 2 at 3.04 Å) [anticuboctahedron].", "Formation energy: −0.751 eV per atom, from hcp Y (space group P6_3/mmc) and fcc Au (space group Fm-3m).", "Magnetism: no moments. No lower state came from starting with parallel spins.", "Band gap (vdW-DF-cx): none, so it is a metal. The density of states at the Fermi level, averaged over about 0.1 eV, is 0.33 per eV per atom."]}, "run_times": {"this_calculation": ["VASP, vdW-DF-cx single point, 4 runs (8 atoms): from 2.4 min (150 k-points, light settings) to 22 min (150 k-points, spin-polarised, light settings) on 16 vCPUs, summing to 36 min.", "The learned potential PET-OMat, finite-difference Hessian to precondition DFT's relaxation, 2 runs (8 atoms): 9 s each on 4 vCPUs (AMD EPYC).", "VASP, vdW-DF-cx relaxation, 2 runs (8 atoms): 8.5 min (120 k-points, 7 steps) and 25 min (300 k-points, 8 steps) on 16 vCPUs.", "VASP, vdW-DF-cx single point with band energies (8 atoms, 300 k-points, bands at 170 k-points): 4.7 min on 16 vCPUs (Intel Xeon).", "Together these used 20 vCPU-hours."]}}